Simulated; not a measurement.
{"material": "amorphous Sn₇₆Mg₂₄ oxide", "nominal_atomic_percent": {"Mg": 8.7, "O": 63.77, "Sn": 27.54}, "how_its_cells_were_made": "The learned potential PET-MAD-S 1.6 cooled 6 melts of about 101 atoms (starting temperature 3400 to 3900 K) at 75 to 230 K/ps, with its pressure corrected to DFT's, to 45% of their starting temperature, and then to 300 K in a few ps. VASP, in r²SCAN+rVV10 without spin, then relaxed each glass's atoms and volume at 0 K. Springs kept the hot anions from pairing. So fast a quench leaves more disorder than a real glass has, and the composition may really crystallise or unmix.", "cell": "Number 5 of 6. One cell's values scatter about the glass's.", "atoms_in_the_cell": {"Mg": 9, "O": 63, "Sn": 27}, "structure": {"method": "A learned potential's quench, last relaxed in r²SCAN+rVV10 by our DFT code.", "cubic_cell_side_angstrom": 10.792, "positions_angstrom": {"Mg": [[9.95, 7.48, 4.34], [9.14, 10.37, 3.6], [6.59, 9.57, 5.3], [6.48, 0.28, 8.3], [8.97, 6.19, 7.56], [4.44, 8.81, 2.08], [4.16, 6.46, 4.77], [8.7, 8.62, 9.44], [6.1, 3.93, 5.33]], "O": [[4.95, 10.64, 5.04], [9.9, 0.08, 5.49], [0.87, 1.35, 7.16], [3.84, 2.14, 0.11], [4.45, 4.71, 5.64], [7.04, 6.38, 1.25], [4.38, 7.09, 1.12], [1.14, 6.74, 4.13], [6.63, 1.41, 1.16], [7.12, 5.32, 7.1], [5.16, 8.03, 9.18], [2.85, 6.64, 6.45], [10.56, 8.95, 3.08], [2.53, 8.0, 9.92], [8.14, 8.04, 7.35], [9.38, 4.44, 8.27], [2.08, 10.09, 4.76], [6.87, 2.61, 6.53], [2.19, 5.5, 9.68], [7.7, 3.88, 4.26], [10.22, 8.39, 10.73], [7.64, 10.58, 6.69], [10.08, 10.0, 8.59], [0.0, 6.93, 8.31], [1.87, 9.68, 1.62], [10.79, 8.36, 5.89], [8.67, 10.2, 1.65], [0.57, 4.01, 3.46], [2.43, 9.19, 7.45], [7.87, 6.8, 9.36], [2.27, 0.1, 9.83], [4.74, 5.68, 8.37], [2.59, 2.03, 5.11], [9.21, 3.09, 2.26], [1.29, 4.58, 6.87], [6.29, 2.09, 9.06], [9.09, 6.22, 3.12], [2.29, 1.68, 2.33], [3.5, 5.19, 3.1], [5.4, 8.02, 6.1], [3.38, 3.21, 8.41], [4.77, 10.39, 7.72], [0.07, 0.87, 0.4], [10.02, 2.86, 5.51], [4.33, 0.01, 2.46], [9.08, 1.93, 7.88], [5.9, 6.28, 3.69], [3.64, 8.19, 3.85], [7.35, 9.99, 9.75], [1.45, 7.01, 1.46], [6.28, 3.83, 1.71], [10.75, 0.91, 3.31], [8.15, 8.64, 4.38], [0.73, 2.72, 9.38], [4.59, 10.02, 0.12], [9.87, 5.85, 5.7], [1.46, 3.86, 1.05], [4.44, 4.64, 0.11], [7.35, 4.07, 10.13], [6.37, 8.93, 2.23], [7.79, 0.93, 4.07], [5.46, 2.56, 3.87], [10.27, 5.52, 0.21]], "Sn": [[6.22, 7.03, 7.75], [3.97, 6.55, 10.03], [3.98, 1.29, 3.93], [3.09, 0.45, 0.95], [7.27, 2.46, 2.85], [7.41, 7.35, 2.99], [3.77, 9.43, 6.05], [0.5, 0.71, 9.09], [9.42, 9.45, 6.8], [6.79, 10.25, 0.79], [1.74, 8.57, 3.38], [5.72, 2.91, 10.77], [8.37, 5.6, 0.03], [7.58, 3.48, 8.2], [8.42, 1.54, 5.91], [1.64, 5.39, 2.52], [10.75, 3.22, 7.5], [0.35, 2.39, 2.02], [0.76, 6.91, 10.24], [3.34, 4.73, 7.19], [10.61, 9.83, 1.23], [3.63, 9.51, 9.08], [5.13, 5.45, 1.97], [9.54, 4.48, 4.17], [2.51, 3.54, 10.15], [0.89, 6.63, 6.49], [0.94, 0.95, 5.12]]}}, "density": {"method": "The volume that VASP's r²SCAN+rVV10 gave after the learned potential's quench.", "known_error": "It was 4% from the measured density (root mean square) in 45 oxide glasses and dense films.", "g_per_cm3": 5.85}, "thermal_conductivity": {"method": "Calculated by the harmonic theory of Allen and Feldman, in r²SCAN+rVV10 without spin, by our plane-wave PAW DFT code. That relaxed the cell's atoms again at its volume, to 0.003 eV/Å, and found its force constants by perturbation theory, at 500 eV and Γ. They were interpolated to 4×4×4 wavevectors, with the long-ranged forces of the Born charges. A mode's diffusivity sums its couplings to the others by the heat flux, and we gave that sum's delta function a Gaussian's standard deviation of 1.2 meV, which is four spacings of the lower half of the modes. The modes have Bose–Einstein statistics, and the structure is frozen at every temperature. Anharmonicity, the long free paths of sound waves, any electrons' heat and a film's interfaces are left out.", "known_error": "It usually reads low, and it failed its check on films. For about 55 bulk oxide glasses at room temperature, it gave a median 0.8 of the measured value, and 0.65 to 1.1 for eight in ten. About a quarter of those were measured as diffusivities, which we multiplied by our own heat capacities. For 19 oxide and nitride films the median was 0.8 too, but that range was 0.5 to 1.6, and it predicted the changes between one laboratory's films no better than assuming none. In–Zn and In–Ga–Zn oxides read 0.45 to 0.75, and no oxide of Hf or Zr could be checked. Other temperatures are nearly unchecked, and the cold values can be much lower still, as Si₃N₄'s was at 100 K.", "at_300_k_w_per_m_k": 0.776, "along_x_y_and_z_at_300_k_w_per_m_k": [0.773, 0.775, 0.779], "by_temperature_w_per_m_k": {"100 K": 0.408, "150 K": 0.551, "200 K": 0.652, "250 K": 0.725, "300 K": 0.776, "400 K": 0.839, "500 K": 0.875, "600 K": 0.896}}, "dielectric_response": {"method": "Perturbation theory in r²SCAN+rVV10 by our DFT code, on a shifted 2×2×2 mesh, with the ions' part from the harmonic modes at Γ. One soft mode can dominate that part in a cell.", "known_error": "These weren't themselves checked against measurements. In 356 oxide cells both constants were a median 2% above those of a method in VASP, whose static constant erred by about 25% against measured oxides. That one was 1.6 to 1.8 times too high for five of nine films with much La or Zr, and only 0.4 to 0.6 of the four highest measured constants, those of Nb₂O₅, SrTa₂O₆, LaLuO₃ and a bismuth borate.", "electronic_dielectric_constant": 3.95, "static_dielectric_constant": 14.7, "mean_born_charges_e": {"Mg": 2.12, "O": -2.01, "Sn": 3.99}}, "notes_on_the_results": {"remarks": ["1 of the 6 melts showed Bragg peaks at first, and ended amorphous only when cooled again, faster."]}, "run_times": ["r²SCAN+rVV10 relaxation, perturbation theory with a field and Allen–Feldman sums in our DFT code (99 atoms): 566 s on 16 vCPUs (AMD EPYC)."]}